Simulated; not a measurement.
{"series": "A radical breaks one of a surface atom's bonds (the etchant: F; the surface: Si(100)-(2×1), with one F on each dimer atom; the site: 1; the atom's end groups at first: F; the atom that the radical attacks: the reacting one; the atom's replaced neighbours: 2 Ge; the kind of bond: one to the solid; the earlier steps' gas: F₂)", "what_changes": "the number of earlier steps on that atom, and where an atom has unlike bonds the one that breaks", "about": "These values are gathered from the members' own records, and the series may have further members that aren't given here. A pair of members is compared in the methods that have both. The methods disagree on it if two put it in opposite orders, each by more than any stated margin, and it's otherwise too close to tell if one is within that margin. Signs are counted likewise. A percentage is null where the mean size is within the margin. Agreement between methods doesn't show that they're right.", "quantities": [{"quantity": "the largest rise on the whole way from the reactants to the products, any desorption included, in eV", "methods_and_checks": [{"for": ["0, (*Ge)₂(*SiF)SiF, bond to *Ge (a back bond)", "1, (*Ge)₂SiF₂, bond to *Ge (a back bond)", "2, (*Ge)SiF₃, bond to *Ge (a back bond)"], "about": "Plane-wave PAW DFT on slabs in the DFT code, with no zero-point terms. A learned potential proposed the structures, r²SCAN+rVV10 converged them, and any other method is a single point on those. For five abstractions of H from silanes and germane by H or Br atoms in the gas, whose measured activation energies are 0.03 to 0.22 eV, r²SCAN+rVV10 and HSE06-D3(BJ) gave no barrier, and CCSD(T) on r²SCAN+rVV10's paths was 67% too low, so all missed our mark. The highest step of one atom's removal didn't predict the measured activation energies of eight whole etches of Si and SiO₂, and missed our mark. Three of those, all by halogens or their atoms, had a stage for which no path to a stable product was found, and the other five were off by 0.8 eV on average (about 80%). RPBE has no dispersion term, so can put a state that dispersion binds, as it does a large adsorbed molecule, far too high. The methods' agreement is therefore also counted without it. A value “on a cluster” is a hybrid's on the slab, corrected to the named method on a cluster that is cut from it, and so isn't independent of that hybrid's."}, {"for": ["0, (*Ge)₂(*SiF)SiF, bond to *SiF (a dimer bond)"], "about": "Plane-wave PAW DFT on slabs in the DFT code, with no zero-point terms. A learned potential proposed the structures, r²SCAN+rVV10 converged them, and any other method is a single point on those. For five abstractions of H from silanes and germane by H or Br atoms in the gas, whose measured activation energies are 0.03 to 0.22 eV, r²SCAN+rVV10 and HSE06-D3(BJ) gave no barrier, and CCSD(T) on r²SCAN+rVV10's paths was 67% too low, so all missed our mark. The highest step of one atom's removal didn't predict the measured activation energies of eight whole etches of Si and SiO₂, and missed our mark. Three of those, all by halogens or their atoms, had a stage for which no path to a stable product was found, and the other five were off by 0.8 eV on average (about 80%). RPBE has no dispersion term, so can put a state that dispersion binds, as it does a large adsorbed molecule, far too high. The methods' agreement is therefore also counted without it."}], "members": [{"member": "0, (*Ge)₂(*SiF)SiF, bond to *Ge (a back bond)", "note": "No saddle was found. Its own record lists a doubt. A search for the etchant's first reaction there has a record of its own. Its path was found by leading the etchant in along one line, and a free one may react elsewhere first.", "r²SCAN+rVV10": 0.0}, {"member": "0, (*Ge)₂(*SiF)SiF, bond to *SiF (a dimer bond)", "note": "No path was found. One of its states has partly filled levels, and so no true spin state."}, {"member": "1, (*Ge)₂SiF₂, bond to *Ge (a back bond)", "note": "No saddle was found. Its own record lists a doubt. Its path was found by leading the etchant in along one line, and a free one may react elsewhere first.", "r²SCAN+rVV10": 0.0}, {"member": "2, (*Ge)SiF₃, bond to *Ge (a back bond)", "note": "No saddle was found. Its own record lists a doubt. Earlier steps left its group in a pit, and the value includes the relief of any strain there.", "r²SCAN+rVV10": 0.52, "CCSD(T) on a cluster": 0.42, "HSE06-D3(BJ)": 0.43, "rev-vdW-DF2": 0.36, "RPBE": 0.0, "ωB97M-V on a cluster": 0.45}]}, {"quantity": "the reaction energy, in eV", "methods_and_checks": [{"for": ["0, (*Ge)₂(*SiF)SiF, bond to *Ge (a back bond)", "1, (*Ge)₂SiF₂, bond to *Ge (a back bond)", "2, (*Ge)SiF₃, bond to *Ge (a back bond)"], "about": "Plane-wave PAW DFT on slabs in the DFT code, with no zero-point terms. A learned potential proposed the structures, r²SCAN+rVV10 converged them, and any other method is a single point on those. For five abstractions of H from silanes and germane by H or Br atoms in the gas, whose measured activation energies are 0.03 to 0.22 eV, r²SCAN+rVV10 and HSE06-D3(BJ) gave no barrier, and CCSD(T) on r²SCAN+rVV10's paths was 67% too low, so all missed our mark. The highest step of one atom's removal didn't predict the measured activation energies of eight whole etches of Si and SiO₂, and missed our mark. Three of those, all by halogens or their atoms, had a stage for which no path to a stable product was found, and the other five were off by 0.8 eV on average (about 80%). RPBE has no dispersion term, so can put a state that dispersion binds, as it does a large adsorbed molecule, far too high. The methods' agreement is therefore also counted without it. A value “on a cluster” is a hybrid's on the slab, corrected to the named method on a cluster that is cut from it, and so isn't independent of that hybrid's."}, {"for": ["0, (*Ge)₂(*SiF)SiF, bond to *SiF (a dimer bond)"], "about": "Plane-wave PAW DFT on slabs in the DFT code, with no zero-point terms. A learned potential proposed the structures, r²SCAN+rVV10 converged them, and any other method is a single point on those. For five abstractions of H from silanes and germane by H or Br atoms in the gas, whose measured activation energies are 0.03 to 0.22 eV, r²SCAN+rVV10 and HSE06-D3(BJ) gave no barrier, and CCSD(T) on r²SCAN+rVV10's paths was 67% too low, so all missed our mark. The highest step of one atom's removal didn't predict the measured activation energies of eight whole etches of Si and SiO₂, and missed our mark. Three of those, all by halogens or their atoms, had a stage for which no path to a stable product was found, and the other five were off by 0.8 eV on average (about 80%). RPBE has no dispersion term, so can put a state that dispersion binds, as it does a large adsorbed molecule, far too high. The methods' agreement is therefore also counted without it."}], "members": [{"member": "0, (*Ge)₂(*SiF)SiF, bond to *Ge (a back bond)", "note": "Its own record lists a doubt. A search for the etchant's first reaction there has a record of its own.", "r²SCAN+rVV10": -3.91, "CCSD(T) on a cluster": -3.67, "HSE06-D3(BJ)": -3.62, "rev-vdW-DF2": -4.07, "RPBE": -3.55, "ωB97M-V on a cluster": -3.79}, {"member": "0, (*Ge)₂(*SiF)SiF, bond to *SiF (a dimer bond)", "note": "Its own record lists a doubt. One of its states has partly filled levels, and so no true spin state. It's to the lowest product found. The first search's product gives -3.81 eV in r²SCAN+rVV10.", "r²SCAN+rVV10": -4.08, "HSE06-D3(BJ)": -3.84, "rev-vdW-DF2": -4.13, "RPBE": -3.57}, {"member": "1, (*Ge)₂SiF₂, bond to *Ge (a back bond)", "note": "Its own record lists a doubt.", "r²SCAN+rVV10": -4.22, "CCSD(T) on a cluster": -4.09, "HSE06-D3(BJ)": -3.96, "rev-vdW-DF2": -4.33, "RPBE": -3.95, "ωB97M-V on a cluster": -4.14}, {"member": "2, (*Ge)SiF₃, bond to *Ge (a back bond)", "note": "Its own record lists a doubt. Earlier steps left its group in a pit, and the value includes the relief of any strain there.", "r²SCAN+rVV10": -4.33, "CCSD(T) on a cluster": -4.48, "HSE06-D3(BJ)": -4.25, "rev-vdW-DF2": -4.61, "RPBE": -5.2, "ωB97M-V on a cluster": -4.34}], "agreement": {"margin": 0.03, "all methods but CCSD(T) on a cluster and RPBE and ωB97M-V on a cluster": {"on_each_member's_sign": {"agree": 4, "disagree": 0}, "on_each_pair's_order": {"agree": 6, "disagree": 0}}, "all methods": {"on_each_member's_sign": {"agree": 4, "disagree": 0}, "on_each_pair's_order": {"agree": 5, "disagree": 0, "too_close_to_tell": 1}}, "HSE06-D3(BJ) against r²SCAN+rVV10": {"on_each_member's_sign": {"agree": 4, "disagree": 0}, "on_each_pair's_order": {"agree": 6, "disagree": 0}, "mean_difference": 0.218, "mean_absolute_difference_as_percent_of_the_mean_size": 5.3, "mean_absolute_difference_in_changes_between_members_as_percent_of_their_mean_size": 46.4}, "rev-vdW-DF2 against r²SCAN+rVV10": {"on_each_member's_sign": {"agree": 4, "disagree": 0}, "on_each_pair's_order": {"agree": 6, "disagree": 0}, "mean_difference": -0.15, "mean_absolute_difference_as_percent_of_the_mean_size": 3.6, "mean_absolute_difference_in_changes_between_members_as_percent_of_their_mean_size": 52.9}, "RPBE against r²SCAN+rVV10": {"on_each_member's_sign": {"agree": 4, "disagree": 0}, "on_each_pair's_order": {"agree": 5, "disagree": 0, "too_close_to_tell": 1}, "mean_difference": 0.0675, "mean_absolute_difference_as_percent_of_the_mean_size": 12.2, "mean_absolute_difference_in_changes_between_members_as_percent_of_their_mean_size": 302.1}, "CCSD(T) on a cluster against r²SCAN+rVV10": {"on_each_member's_sign": {"agree": 3, "disagree": 0}, "on_each_pair's_order": {"agree": 3, "disagree": 0}, "mean_difference": 0.0733, "mean_absolute_difference_as_percent_of_the_mean_size": 4.2, "mean_absolute_difference_in_changes_between_members_as_percent_of_their_mean_size": 92.9}, "ωB97M-V on a cluster against r²SCAN+rVV10": {"on_each_member's_sign": {"agree": 3, "disagree": 0}, "on_each_pair's_order": {"agree": 3, "disagree": 0}, "mean_difference": 0.0633, "mean_absolute_difference_as_percent_of_the_mean_size": 1.7, "mean_absolute_difference_in_changes_between_members_as_percent_of_their_mean_size": 31.0}}}]}